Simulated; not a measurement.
{"formula": "Ag2CuPO4", "space_group": "P1", "property": "elastic stiffness", "method": {"name": "r²SCAN, from the stresses under strains of about 1% with the atoms relaxed, at 0 K", "program": "dft", "known_error": "In our tests of r²SCAN on semiconductors and insulators without moments, the bulk modulus was typically 6% from the measured one (167 crystals), and the shear modulus 4%, mostly too high (57)."}, "notes": ["The constants are the independent ones, in Voigt's notation, with x along a and y in the plane of a and b.", "The first three moduli are a polycrystal's, as Hill's means of Reuss's and Voigt's bounds, and they give the sound speeds and the Debye temperature. The hydrostatic bulk modulus is a single crystal's, in the limit of zero pressure. The minimum conductivity is Cahill's estimate of what vibrations alone would carry in the same solid fully disordered, at high temperature, and isn't the crystal's.", "An elastically stable crystal can still have unstable vibrations.", "The remaining notes are on the crystal's structure and ground state.", "r²SCAN binds monovalent Cu in oxides too weakly against divalent Cu and the metal, by about 0.1 eV for each Cu atom in our test against measurement. So it makes Cu₂O unstable against CuO and Cu, though the real one is stable.", "r²SCAN puts Cu's and Ag's filled d levels too high, so such a compound's gap is typically 0.8 to 1.5 eV too narrow, and can close."], "structure": {"cell": {"a": 4.943, "b": 4.941, "c": 5.217, "alpha": 63.92, "beta": 63.77, "gamma": 84.57}, "sites": [["Ag", "1a", 0, 0, 0], ["Ag", "1a", 0.2493, 0.817, 0.4754], ["Cu", "1a", 0.3914, 0.6081, 0.032], ["P", "1a", 0.6972, 0.2441, 0.5153], ["O", "1a", 0.0062, 0.4254, 0.3734], ["O", "1a", 0.4409, 0.3694, 0.7192], ["O", "1a", 0.6313, 0.2416, 0.2531], ["O", "1a", 0.7284, 0.9109, 0.7309]], "relaxed_in": "r²SCAN", "starting_structure": "a calculated one from the Alexandria database"}, "values": {"bulk_modulus_GPa": 79.2, "shear_modulus_GPa": 21.7, "young_modulus_GPa": 59.7, "poisson_ratio": 0.37, "elastically_stable": true, "elastic_constants_GPa": {"C11": 117, "C12": 76.8, "C13": 70.0, "C22": 111, "C23": 71.0, "C33": 93.8, "C44": 35.3, "C55": 31.0, "C66": 23.3, "C14": -16.3, "C15": -3.8, "C16": -8.7, "C24": -12.9, "C25": -8.1, "C26": -6.7, "C34": -17.8, "C35": -12.7, "C36": 8.3, "C45": 11.6, "C46": -4.2, "C56": -4.6}, "density_g_per_cm3": 6.1, "hydrostatic_bulk_modulus_GPa": 74.2, "bulk_modulus_bounds_GPa": [74.2, 84.1], "shear_modulus_bounds_GPa": [18.6, 24.8], "universal_anisotropy_index": 1.8, "bulk_over_shear_modulus": 3.65, "young_moduli_along_x_y_z_GPa": [48.4, 45.4, 31.9], "linear_compressibilities_along_x_y_z_per_TPa": [3.08, 3.04, 7.35], "longitudinal_sound_speed_km_per_s": 4.21, "transverse_sound_speed_km_per_s": 1.89, "mean_sound_speed_km_per_s": 2.13, "debye_temperature_K": 271, "minimum_lattice_thermal_conductivity_W_per_m_K": 0.81}, "ground_state": {"method": "r²SCAN", "program": "dft", "energy_above_hull_meV_per_atom": 67, "magnetic_order": "none"}, "run_times": {"this_property": ["r²SCAN relaxation in a fixed cell for the elastic constants, 13 runs (8 atoms, 560 k-points): from 11 s (1 step) to 59 s (5 steps) on 16 vCPUs, summing to 8.7 min.", "r²SCAN single point for the elastic constants (8 atoms, 560 k-points): 13 s on 16 vCPUs (AMD EPYC).", "Together these used 2.4 vCPU-hours."]}}